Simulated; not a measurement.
{"formula": "ScRuSi", "space_group": "Pnma", "property": "Mössbauer parameters", "of": {"nucleus": "99Ru"}, "method": {"name": "r²SCAN", "program": "dft", "known_error": "In our tests its isomer shifts missed 11 measured ones by 0.06 mm/s on average, of a range of 1.9."}, "notes": ["The parameters are for atoms at rest. Velocities are for the γ ray of 89.4 keV. The coupling is eQVzz, for the excited level's tabulated quadrupole moment Q of +231 mb (Stone, IAEA, INDC(NDS)-0833, 2021).", "The isomer shift is against Ru metal, from the density at the nucleus by a straight line that is fitted to the measured shifts of 11 sites. Four of those are complex ions, which we calculated in salts of our own choice. We haven't compared this nucleus's calculated couplings with measured ones.", "The remaining notes are on the crystal's structure and ground state.", "A real form can lie above another if it is made at high pressure or temperature. DFT can also misrank two forms, as r²SCAN puts rutile above anatase, and hcp Co above bcc."], "values": {"sites": {"Ru": {"isomer_shift_mm_per_s": -0.17, "quadrupole_coupling_mm_per_s": 0.31, "Vzz_1e21_V_per_m2": 4.04, "asymmetry": 0.31, "Vzz_axis": "at 29° to its shortest bond (to Si)"}}}, "structure": {"cell": {"a": 6.65, "b": 4.157, "c": 6.924}, "sites": [["Sc", "4c", 0.0079, 0.25, 0.1875], ["Ru", "4c", 0.3433, 0.25, 0.9387], ["Si", "4c", 0.2036, 0.25, 0.611]], "relaxed_in": "r²SCAN", "starting_structure": "a calculated one from the Materials Project"}, "ground_state": {"method": "r²SCAN", "program": "dft", "energy_above_hull_meV_per_atom": 32, "magnetic_order": "none"}, "notes_on_the_results": {"notes": ["By Löwdin's projections, Ru's d orbitals hold 7.59 electrons, and dxy + dx²−y² − (dxz + dyz)/2 − dz² is 0.00, with z along the axis of Vzz. These counts move charge from anions to cations, so they compare only between sites with like neighbours, and to about 0.03 electron. A positive imbalance makes Vzz more positive, but uneven p orbitals, which aren't counted, often outweigh it.", "The remaining notes are on the crystal's structure and ground state.", "The crystal lies 32 meV per atom above another structure of this formula, one from the Materials Project in space group P-62m."]}, "run_times": {"this_property": ["r²SCAN single point with electric field gradients (12 atoms, 980 k-points): 13 s on 16 vCPUs (AMD EPYC).", "r²SCAN single point with electric field gradients (12 atoms, 450 k-points): 21 s on 4 vCPUs (AMD EPYC).", "r²SCAN single point (12 atoms, 450 k-points): 30 s on 4 vCPUs (AMD EPYC).", "Together these used 6.9 vCPU-minutes."]}}